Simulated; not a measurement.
{"formula": "In3Ga2Sn3", "space_group": "P-1", "property": "orbital make-up of the electronic states", "method": {"name": "r²SCAN, with Löwdin's projections of the states", "program": "our DFT code", "known_error": "In our tests on 61 crystals, our DFT code and VASP agreed within 0.05 eV on a centre and 1 point on a share nine times in ten, but another choice of orbitals often changes a share by 10 to 60% of itself, and typically moves a centre by 0.1 eV, or by 0.3 for an early metal's d and 0.7 for a metal's p."}, "notes": ["Our DFT code projects the states on free atoms' orbitals, made orthogonal by Löwdin's method, and our own script averages over energy, so counts and shares are approximate.", "A shell's centre is the mean energy of the middle 80% of its filled states, over all its element's atoms, and its marks are the means around their 10% and 90% points. Its count includes its share of the bonds, so a formally empty shell has one too.", "Energies are from the Fermi level, and states are counted down to −17 eV. A shell may have gaps between its marks, so its centre is a mean and needn't be a level. Weight in a distant band can pull a mark far out, and the centre too.", "Densities of states are of both spins, and are converged to about 5%, except beside narrow peaks and in dips. Those at the Fermi level are averaged over about 0.1 eV, so beside a steep edge they take in its tail.", "The rest of the states lies in shells that aren't named, such as most elements' outer s, or in no orbital, as between the atoms.", "These states are calculated without spin–orbit coupling, which would split In 5p and Sn 5p.", "The remaining notes are on the crystal's structure and ground state.", "r²SCAN puts grey tin, the reference for Sn, about 0.1 eV per atom too far below white tin, the metal (against the real difference in Mehl et al., arXiv:2010.07168). So a metal's formation energy can be about 0.1 eV too high for each Sn atom, as our fit to measured intermetallics also finds, with a wide scatter. That changes its energy above the hull only where elemental Sn is a competing phase."], "caution": "The crystal's structure or ground state is in some doubt; see the notes after the results.", "values": {"filled_shells": {"In 5s": {"electrons_per_atom": 1.3, "centre_eV": -4.65, "lower_mark_eV": -8.6, "upper_mark_eV": -1.1}, "In 5p": {"electrons_per_atom": 1.7, "centre_eV": -3.73, "lower_mark_eV": -8.8, "upper_mark_eV": -0.6}, "Ga 4s": {"electrons_per_atom": 1.2, "centre_eV": -5.74, "lower_mark_eV": -9.9, "upper_mark_eV": -1.6}, "Ga 4p": {"electrons_per_atom": 1.9, "centre_eV": -4.0, "lower_mark_eV": -8.9, "upper_mark_eV": -0.7}, "Sn 5s": {"electrons_per_atom": 1.5, "centre_eV": -6.73, "lower_mark_eV": -9.7, "upper_mark_eV": -2.1}, "Sn 5p": {"electrons_per_atom": 2.4, "centre_eV": -2.99, "lower_mark_eV": -7.2, "upper_mark_eV": -0.5}}, "states_at_the_fermi_level_per_eV_per_atom": 0.42, "mean_states_per_eV_per_atom_in_ranges_from_the_fermi_level": {"−1.5 to 0 eV": 0.46, "−0.3 to 0 eV": 0.42, "0 to 0.3 eV": 0.42, "0 to 1.5 eV": 0.46}, "shares_at_the_fermi_level_percent": {"Sn 5p": 37, "In 5p": 25, "Ga 4p": 14, "In 5s": 10, "Sn 5s": 6, "Ga 4s": 5, "the rest": 2}, "states_at_the_fermi_level_per_eV_per_atom_of_its_element": {"In 5s": 0.12, "In 5p": 0.27, "Ga 4s": 0.081, "Ga 4p": 0.24, "Sn 5s": 0.067, "Sn 5p": 0.41}}, "structure": {"cell": {"a": 4.257, "b": 4.364, "c": 11.144, "alpha": 94.75, "beta": 93.49, "gamma": 93.84}, "sites": [["In", "1a", 0, 0, 0], ["In", "2i", 0.0915, 0.5868, 0.2277], ["Ga", "2i", 0.2141, 0.3033, 0.5043], ["Sn", "1e", 0.5, 0.5, 0], ["Sn", "2i", 0.3759, 0.8907, 0.6758]], "relaxed_in": "r²SCAN", "starting_structure": "a calculated one from the Alexandria database"}, "ground_state": {"method": "r²SCAN", "program": "our DFT code", "energy_above_hull_meV_per_atom": 118, "magnetic_order": "none"}, "notes_on_the_results": {"notes": ["Within 1.5 eV of the Fermi level the density of states, per eV and atom and averaged over about 0.1 eV, is highest (0.52) at −1.45 eV. Within 1.5 eV of the Fermi level it is lowest (0.41) at −0.05 eV.", "The remaining notes are on the crystal's structure and ground state.", "The crystal's relaxation moved far from the starting structure.", "Started from a learned potential's guess instead, DFT relaxes the crystal into another form, with space group P-1 and 24.95 Å³ per atom, which is 28 meV per atom lower, and which the energy above the hull doesn't count."]}, "run_times": {"this_property": ["Our DFT code, r²SCAN single point with density of states (8 atoms, 288 k-points, 1,440-point k-mesh for the density of states): 68 s on 16 vCPUs (Intel Xeon)."]}}